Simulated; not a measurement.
{"formula": "MgHgS2", "space_group": "R3m", "property": "Seebeck coefficient against doping and temperature", "of": {"carriers": "holes"}, "method": {"name": "Boltzmann equation at a constant relaxation time, on r²SCAN's bands with spin–orbit coupling", "program": "The DFT code and BoltzTraP2 26.3.1", "known_error": "In our only tests with gaps over 1 eV in r²SCAN, on three oxides and TiCoSb, whose gaps reach 2.2 eV, it fell short of all 14 measured coefficients, typically by a third."}, "notes": ["BoltzTraP2 interpolated the bands from 225 k-points that symmetry leaves distinct, and misses further points near the edges by about 1 meV.", "Each mass is that of one parabolic band with as many holes and the same conductivity or Seebeck coefficient.", "The values without an axis are for grains of all orientations side by side.", "While one sign of carrier conducts, the coefficient depends on how the relaxation time changes with energy, and not on its length. The second set of values has scattering in proportion to the density of states, which in doped crystals missed measurements by more, nearly always falling short, and sometimes had the wrong sign.", "The highest power factor is sought among the dopings of 10¹⁷ to 10²¹ per cm³ that give the coefficient the carriers' own sign, and leave the Fermi level within 0.5 eV of the gap.", "Doping only moves the Fermi level in the static crystal's bands, which is crude at 10²¹ per cm³. Phonon drag and polarons are left out, and whether the crystal can be so doped or so heated isn't calculated."], "caution": "Some of these results are doubtful; see the notes after them.", "values": {"net_doping_per_cm3": [1e+18, 1e+19, 1e+20, 1e+21], "seebeck_coefficient_microvolt_per_K": {"300 K": [586, 390, 203, 58], "600 K": [675, 477, 282, 104], "900 K": [699, 523, 326, 140]}, "seebeck_coefficient_with_scattering_by_density_of_states_microvolt_per_K": {"300 K": [510, 316, 146, 46], "600 K": [622, 425, 235, 80], "900 K": [94, 470, 285, 109]}, "seebeck_coefficient_by_axis_microvolt_per_K": {"a": {"300 K": [588, 391, 205, 58], "600 K": [676, 478, 283, 103], "900 K": [704, 523, 326, 138]}, "c": {"300 K": [555, 358, 169, 40], "600 K": [644, 446, 253, 118], "900 K": [592, 533, 342, 200]}}, "conductivity_over_relaxation_time_1e18_per_ohm_m_s": {"300 K": [0.028, 0.28, 2.8, 25], "600 K": [0.026, 0.26, 2.6, 24], "900 K": [0.025, 0.25, 2.4, 22]}, "conductivity_over_relaxation_time_by_axis_1e18_per_ohm_m_s": {"a": {"300 K": [0.04, 0.4, 4.0, 36], "600 K": [0.038, 0.38, 3.7, 34], "900 K": [0.036, 0.35, 3.5, 32]}, "c": {"300 K": [0.0048, 0.048, 0.43, 2.1], "600 K": [0.0034, 0.034, 0.32, 2.3], "900 K": [0.0032, 0.03, 0.29, 2.7]}}, "undoped_seebeck_coefficient_microvolt_per_K": {"600 K": -656, "900 K": -428}, "undoped_seebeck_coefficient_with_scattering_by_density_of_states_microvolt_per_K": {"600 K": -903, "900 K": -594}, "undoped_seebeck_coefficient_by_axis_microvolt_per_K": {"a": {"600 K": -578, "900 K": -368}, "c": {"600 K": -913, "900 K": -624}}, "undoped_conductivity_over_relaxation_time_1e18_per_ohm_m_s": {"600 K": 0.00013, "900 K": 0.0083}, "undoped_conductivity_over_relaxation_time_by_axis_1e18_per_ohm_m_s": {"a": {"600 K": 0.00015, "900 K": 0.0096}, "c": {"600 K": 9.1e-05, "900 K": 0.0058}}, "undoped_carriers_of_each_sign_per_cm3": {"600 K": 700000000000000.0, "900 K": 4.8e+16}, "fermi_level_below_the_valence_band_top_eV": {"300 K": [-0.1, -0.04, 0.03, 0.17], "600 K": [-0.27, -0.15, -0.03, 0.16], "900 K": [-0.46, -0.28, -0.1, 0.14]}, "conductivity_mass_in_electron_masses": {"300 K": [1.0, 1.0, 1.0, 1.1], "600 K": [1.1, 1.1, 1.1, 1.2], "900 K": [1.1, 1.1, 1.2, 1.3]}, "seebeck_mass_in_electron_masses": {"300 K": [2.1, 2.1, 2.1, 2.0], "600 K": [2.0, 2.0, 2.0, 1.9], "900 K": [2.0, 2.0, 1.9, 1.8]}, "highest_power_factor_over_relaxation_time_1e10_W_per_m_K2_s": {"300 K": 13, "600 K": 29, "900 K": 45}, "doping_at_that_power_factor_per_cm3": {"300 K": 3e+20, "600 K": 5e+20, "900 K": 7e+20}, "seebeck_coefficient_at_that_power_factor_microvolt_per_K": {"300 K": 138, "600 K": 159, "900 K": 163}, "gap_of_these_bands_eV": 1.1}, "structure": {"cell": {"a": 4.107, "c": 19.958}, "sites": [["Mg", "3a", 0, 0, 0], ["Hg", "3a", 0, 0, 0.4967], ["S", "3a", 0, 0, 0.3685], ["S", "3a", 0, 0, 0.8772]], "relaxed_in": "r²SCAN", "starting_structure": "a calculated one from the Alexandria database"}, "ground_state": {"method": "r²SCAN", "program": "dft", "energy_above_hull_meV_per_atom": 40, "magnetic_order": "none"}, "notes_on_the_results": {"notes": ["The undoped crystal's own electrons and holes change the coefficient by 10 μV/K or more up to 10¹⁸ per cm³ at 900 K, and the second set's often at heavier doping and lower temperature too. Those values hang on the gap, and on giving electrons and holes the same relaxation time. r²SCAN usually makes a gap too narrow. HSE06 gives these bands a gap of 1.68 eV.", "The bands have a gap of 1.10 eV, against a gap of 1.13 eV without spin–orbit coupling.", "Within 0.3 eV of their top, the valence bands have maxima at Γ (one valley) and at Γ (one valley, 0.04 eV lower).", "The undoped values hang on the gap, and the coefficient above all on the assumption that electrons and holes have the same relaxation time. At 600 and 900 K they hold only for a perfect crystal, since a real one's defects can outnumber so few carriers. At 600 K the coefficient can be tens of μV/K off, since the sums count no state over 18 kT from the Fermi level. At 300 K the gap is too wide for the sums to give them.", "The remaining notes are on the crystal's structure and ground state.", "Another structure of this formula, one from Alexandria in space group Pna2_1, lies 5 meV per atom below the crystal.", "Without spin–orbit coupling, a narrow gap in r²SCAN of a compound of Sb, Te, Hg or Tl can be too wide as well as too narrow."]}, "run_times": {"this_property": ["r²SCAN+SOC single point with band energies, 3 runs (4 atoms, 108 k-points): from 9 s (bands at 8 k-points) to 15 s (bands at 81 k-points) on 4 vCPUs (AMD EPYC), summing to 37 s.", "r²SCAN+SOC single point with band energies (4 atoms, 108 k-points, bands at 102 k-points): 9 s on 16 vCPUs (AMD EPYC).", "BoltzTraP2, band interpolation and Boltzmann transport (4 atoms, 8 bands, 225 irreducible k-points): 21 s on 4 vCPUs (AMD EPYC).", "BoltzTraP2, band interpolation and search for valleys (4 atoms, 8 bands, 225 irreducible k-points): 21 s on 4 vCPUs (AMD EPYC).", "Together these used 7.7 vCPU-minutes."]}}